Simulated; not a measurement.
{"formula": "Li2InGaSe4", "space_group": "I-4", "property": "effective masses", "method": {"name": "r²SCAN+rVV10 without spin–orbit coupling or phonons, as the bare bands' conductivity masses, averaged over each edge's carriers at 300 K", "program": "The DFT code and BoltzTraP2 26.3.1", "known_error": "In our tests against HSE06 with spin–orbit coupling, r²SCAN's mean masses were 8% off for the electrons of 12 semiconductors and 13% off for the holes of nine, which were mostly too light."}, "notes": ["A carrier's mass is the harmonic mean over directions.", "The distance to the next band is the least at one k-point, among the states within 0.1 eV of the edge.", "Spin–orbit coupling on its heavy atoms can change the masses markedly.", "The remaining notes are on the crystal's structure and ground state.", "The gap in r²SCAN+rVV10 is typically 20 to 30% too narrow, by our tests."], "values": {"electron_mass_mₑ": 0.27, "electron_masses_by_direction_mₑ": {"in the ab plane": 0.27, "along c": 0.29}, "electron_density_of_states_mass_mₑ": 0.26, "effective_density_of_conduction_states_at_300_K_per_cm3": 3.4e+18, "conduction_bottom_at": "Γ", "distance_to_the_next_conduction_band_eV": 0.99, "hole_mass_mₑ": 0.92, "hole_masses_by_direction_mₑ": {"in the ab plane": 0.99, "along c": 0.8}, "hole_density_of_states_mass_mₑ": 1.1, "effective_density_of_valence_states_at_300_K_per_cm3": 2.7e+19, "valence_top_at": "Γ", "distance_to_the_next_valence_band_eV": 0.05}, "structure": {"cell": {"a": 5.896, "c": 11.23}, "sites": [["Li", "2a", 0, 0, 0], ["Li", "2c", 0, 0.5, 0.25], ["In", "2b", 0, 0, 0.5], ["Ga", "2d", 0, 0.5, 0.75], ["Se", "8g", 0.2344, 0.2542, 0.8692]], "relaxed_in": "r²SCAN+rVV10", "starting_structure": "a calculated one from the Open Quantum Materials Database"}, "ground_state": {"method": "r²SCAN+rVV10", "program": "dft", "energy_above_hull_meV_per_atom": 1, "magnetic_order": "none"}, "run_times": {"this_property": ["r²SCAN+rVV10 single point with band energies (8 atoms, 4×4×4 k-mesh, bands at 39 k-points): 15 s on 4 vCPUs (Intel Xeon).", "r²SCAN+rVV10 single point with band energies, 5 runs (8 atoms, 4×4×4 k-mesh): from 7 s to 35 s (both of those: bands at 320 k-points) on 16 vCPUs, summing to 92 s.", "BoltzTraP2, band interpolation and Boltzmann transport (8 atoms, 4 bands, 712 irreducible k-points): 24 s on 4 vCPUs (Intel Xeon).", "Together these used 27 vCPU-minutes."]}}